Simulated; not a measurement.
{"formula": "ZnS", "space_group": "P3m1", "property": "electronic permittivity and Born charges", "method": {"name": "HSE06 perturbation theory, with the ions held, on the structure from r²SCAN", "program": "dft", "known_error": "In our tests of HSE06 on 19 crystals without moments, the electronic permittivity was typically 2% from the measured one, and at worst 35% too low."}, "notes": ["The indices and the reflectance, at normal incidence, hold well below the gap and above the vibrations, and the polarisability is by Clausius and Mossotti's relation. A single permittivity is a mean over directions, and the single index and the reflectance follow from the mean electronic permittivity. The principal indices are listed lowest first, and the birefringence is their spread.", "Tensors have x along a and y in the plane of a and b, and a Born tensor is that of the atom at its site's listed position, with a row for each direction of the field. An element's sites are numbered in the structure's order.", "The structure's stability wasn't tested in HSE06.", "The remaining notes are on the crystal's structure and ground state.", "The gap in r²SCAN is typically 20 to 30% too narrow, by our tests."], "values": {"electronic_permittivity": 5.13, "refractive_index": 2.27, "principal_refractive_indices": [2.263, 2.263, 2.27], "birefringence": 0.007, "reflectance_below_the_gap": 0.15, "electronic_polarisability_Å3_per_formula_unit": 5.41, "electronic_permittivity_tensor": [[5.12, 0, 0], [0, 5.12, 0], [0, 0, 5.15]], "born_charges_e": [{"site": "Zn1", "mean": 2.01}, {"site": "Zn2", "mean": 2.0, "tensor": [[1.98, 0, 0], [0, 1.98, 0], [0, 0, 2.04]]}, {"site": "Zn3", "mean": 2.01}, {"site": "Zn4", "mean": 2.0, "tensor": [[1.98, 0, 0], [0, 1.98, 0], [0, 0, 2.04]]}, {"site": "Zn5", "mean": 2.01}, {"site": "Zn6", "mean": 2.0, "tensor": [[1.98, 0, 0], [0, 1.98, 0], [0, 0, 2.04]]}, {"site": "Zn7", "mean": 2.0}, {"site": "Zn8", "mean": 2.01}, {"site": "Zn9", "mean": 2.01}, {"site": "Zn10", "mean": 2.0, "tensor": [[1.98, 0, 0], [0, 1.98, 0], [0, 0, 2.04]]}, {"site": "Zn11", "mean": 2.01}, {"site": "Zn12", "mean": 2.01}, {"site": "Zn13", "mean": 2.0}, {"site": "Zn14", "mean": 2.0}, {"site": "Zn15", "mean": 2.0}, {"site": "Zn16", "mean": 2.01}, {"site": "S1", "mean": -2.0, "tensor": [[-1.99, 0, 0], [0, -1.99, 0], [0, 0, -2.02]]}, {"site": "S2", "mean": -2.0}, {"site": "S3", "mean": -2.0, "tensor": [[-1.99, 0, 0], [0, -1.99, 0], [0, 0, -2.02]]}, {"site": "S4", "mean": -2.0}, {"site": "S5", "mean": -2.0, "tensor": [[-1.99, 0, 0], [0, -1.99, 0], [0, 0, -2.02]]}, {"site": "S6", "mean": -2.0}, {"site": "S7", "mean": -2.0, "tensor": [[-1.99, 0, 0], [0, -1.99, 0], [0, 0, -2.03]]}, {"site": "S8", "mean": -2.01}, {"site": "S9", "mean": -2.0, "tensor": [[-1.99, 0, 0], [0, -1.99, 0], [0, 0, -2.02]]}, {"site": "S10", "mean": -2.0}, {"site": "S11", "mean": -2.01}, {"site": "S12", "mean": -2.01}, {"site": "S13", "mean": -2.0, "tensor": [[-1.99, 0, 0], [0, -1.99, 0], [0, 0, -2.03]]}, {"site": "S14", "mean": -2.0, "tensor": [[-1.99, 0, 0], [0, -1.99, 0], [0, 0, -2.03]]}, {"site": "S15", "mean": -2.0, "tensor": [[-1.99, 0, 0], [0, -1.99, 0], [0, 0, -2.03]]}, {"site": "S16", "mean": -2.01}]}, "measured": ["Measured on ZnS (zincblende, F-43m): electronic permittivity 5.14.", "Measured on ZnS (ZnS type): electronic permittivity 5.07.", "Measured on ZnS (phase not stated): electronic permittivity 5.13 (square of refractive index).", "Measured on ZnS (zincblende, F-43m): refractive index 2.25 (at 10600 nm).", "Measured on ZnS (sphalerite, F-43m): refractive index 2.368 (visible).", "Measured on ZnS (phase not stated): refractive index 2.3 (at 1000 nm).", "Measured on ZnS (wurtzite, P63mc): size of the birefringence 0.004 (single crystal, at 1400 nm).", "Measured on ZnS (wurtzite, P63mc): size of the birefringence 0.02."], "structure": {"cell": {"a": 3.81, "c": 49.821}, "sites": [["Zn", "1a", 0, 0, 0], ["Zn", "1a", 0, 0, 0.1251], ["Zn", "1a", 0, 0, 0.3125], ["Zn", "1a", 0, 0, 0.4376], ["Zn", "1a", 0, 0, 0.6875], ["Zn", "1a", 0, 0, 0.8127], ["Zn", "1b", "1/3", "2/3", 0.0625], ["Zn", "1b", "1/3", "2/3", 0.25], ["Zn", "1b", "1/3", "2/3", 0.5], ["Zn", "1b", "1/3", "2/3", 0.6251], ["Zn", "1b", "1/3", "2/3", 0.8751], ["Zn", "1c", "2/3", "1/3", 0.1876], ["Zn", "1c", "2/3", "1/3", 0.375], ["Zn", "1c", "2/3", "1/3", 0.5625], ["Zn", "1c", "2/3", "1/3", 0.7501], ["Zn", "1c", "2/3", "1/3", 0.9375], ["S", "1a", 0, 0, 0.0468], ["S", "1a", 0, 0, 0.1719], ["S", "1a", 0, 0, 0.3593], ["S", "1a", 0, 0, 0.4844], ["S", "1a", 0, 0, 0.7344], ["S", "1a", 0, 0, 0.8595], ["S", "1b", "1/3", "2/3", 0.1095], ["S", "1b", "1/3", "2/3", 0.2968], ["S", "1b", "1/3", "2/3", 0.5468], ["S", "1b", "1/3", "2/3", 0.6719], ["S", "1b", "1/3", "2/3", 0.9219], ["S", "1c", "2/3", "1/3", 0.2344], ["S", "1c", "2/3", "1/3", 0.4219], ["S", "1c", "2/3", "1/3", 0.6095], ["S", "1c", "2/3", "1/3", 0.797], ["S", "1c", "2/3", "1/3", 0.9844]], "relaxed_in": "r²SCAN", "starting_structure": "a calculated one from the Materials Project"}, "ground_state": {"method": "r²SCAN", "program": "dft", "energy_above_hull_meV_per_atom": 0, "magnetic_order": "none"}, "run_times": {"this_property": ["HSE06 single point (32 atoms, 25 k-points): 34 s on 16 vCPUs (AMD EPYC).", "HSE06 DFPT permittivity and Born charges with their ground state (32 atoms, 25 k-points, further k-points of its own for the field's response): 15 min on 32 vCPUs (Intel Xeon).", "Together these used 8.1 vCPU-hours."]}}